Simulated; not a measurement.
{"formula": "FeAu3O6", "space_group": "C2/m", "property": "band gap", "method": {"name": "HSE06, without phonons or spin–orbit coupling, but for the values that name the coupling", "program": "dft", "known_error": "In our tests on 44 magnetic insulators of 3d metals, HSE06 missed the measured gap, mostly an edge of absorption, by 0.7 eV on average, and was usually too wide."}, "notes": ["Whether the gap is direct is judged in the zone of the magnetic cell, which is twice as large as the crystal's primitive cell and folds its bands.", "That is with the moments along c, and is only an estimate, since a magnet's band edges may be other states in the two methods.", "The remaining notes are on the crystal's structure and ground state.", "r²SCAN+U can choose the wrong magnetic order, or give one to a crystal that really has none."], "structure": {"cell": {"a": 9.36, "b": 6.309, "c": 4.382, "beta": 90.78}, "sites": [["Fe", "2a", 0, 0, 0], ["Au", "2b", 0, 0.5, 0], ["Au", "4f", 0.25, 0.25, 0.5], ["O", "4i", 0.1721, 0, 0.7172], ["O", "8j", 0.0837, 0.2486, 0.217]], "relaxed_in": "r²SCAN+U (U = 2.5 eV on Fe)", "starting_structure": "a guess, made by putting other elements into another crystal's structure, and relaxing or resizing it with learned potentials"}, "values": {"band_gap_eV": 2.33, "gap_type": "indirect", "least_direct_gap_eV": 2.43, "band_gap_with_spin_orbit_eV": 2.35, "sizes_of_the_largest_moments_within_atomic_spheres_μB": {"Fe": 4.02}}, "ground_state": {"method": "r²SCAN+U", "program": "dft", "energy_above_hull_meV_per_atom": 0, "band_gap_eV": 1.06, "band_gap_with_spin_orbit_eV": 1.09, "magnetic_order": "antiferromagnetic"}, "notes_on_the_results": {"notes": ["The gap with spin–orbit coupling is HSE06's, plus the 0.02 eV that the coupling adds to the gap in r²SCAN+U on this structure."]}, "run_times": {"this_property": ["HSE06 single point with band energies (20 atoms, 36 k-points, bands at 6 k-points, spin-polarised): 87 s on 16 vCPUs (AMD EPYC)."]}}